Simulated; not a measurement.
{"formula": "YSiF7", "space_group": "P2_1", "property": "second-order optical susceptibility", "method": {"name": "r²SCAN perturbation theory to third order, for the electrons at low frequency with the ions held", "program": "The DFT code, with our own scripts for the figures over directions", "known_error": "In our tests on 17 crystals with gaps over 1.5 eV in r²SCAN, a main entry was typically 15% from the one measured with infrared light and at worst 3 times it, in NaNO₂, and small entries were far rougher."}, "notes": ["The response has local fields but no excitons, and keeps r²SCAN's own gap, which is about 8.6 eV on its k-mesh, though a mesh can miss the band edges.", "d is half of χ⁽²⁾, in Voigt's notation with x along a, y along b and z normal to both. Symmetry, and Kleinman's at low frequency, gives the entries that aren't listed, and all change sign in the inverted crystal.", "A powder's d is Kurtz and Perry's root mean square over orientations, which ignores phase matching. The largest d is a size, without its sign.", "Miller's ratio is the powder's d over the cube of the mean linear susceptibility.", "The remaining notes are on the crystal's structure and ground state.", "The gap of a halide in r²SCAN is typically 25 to 35% too narrow, by our tests."], "structure": {"cell": {"a": 5.729, "b": 5.166, "c": 7.67, "beta": 101.69}, "sites": [["Y", "2a", 0.1661, 0, 0.1877], ["Si", "2a", 0.3053, 0.0175, 0.7191], ["F", "2a", 0.0842, 0.7999, 0.7123], ["F", "2a", 0.105, 0.263, 0.7017], ["F", "2a", 0.0969, 0.6333, 0.0365], ["F", "2a", 0.2646, 0.0054, 0.4958], ["F", "2a", 0.3514, 0.0349, 0.9439], ["F", "2a", 0.485, 0.281, 0.2628], ["F", "2a", 0.48, 0.7413, 0.2801]], "relaxed_in": "r²SCAN", "starting_structure": "a guess, made by putting other elements into another crystal's structure, and relaxing or resizing it with learned potentials"}, "values": {"powder_d_pm_per_V": 0.17, "largest_d_with_pump_and_harmonic_polarised_alike_pm_per_V": 0.35, "light_polarised_for_that_d": "along b", "d_pm_per_V": {"d22": -0.35, "d16": 0.11, "d14": 0.1, "d23": 0.05}, "refractive_indices_for_light_polarised": {"at θ = 58° from z and φ = 180° from x": 1.446, "along b": 1.448, "at θ = 32° from z and φ = 0° from x": 1.458}, "miller_ratio_pm_per_V": 0.127}, "ground_state": {"method": "r²SCAN", "program": "dft", "energy_above_hull_meV_per_atom": 10, "magnetic_order": "none"}, "notes_on_the_results": {"notes": ["The remaining notes are on the crystal's structure and ground state.", "The crystal lies 10 meV per atom above another structure of this formula, one built by analogy with a form of YPtF₇, in space group P2_1/c."]}, "run_times": {"this_property": ["r²SCAN DFPT Raman tensors and χ⁽²⁾ with their ground state (18 atoms, 18 k-points, 48-point k-mesh for the density and further k-points of its own for the field's response): 34 s on 16 vCPUs (AMD EPYC)."]}}